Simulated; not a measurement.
{"material": "amorphous AlSmO₃ on Si", "family": "amorphous insulators on silicon, germanium and other cubic channels", "design": {"channel": "Si", "host": "Al", "guest": "Sm", "share": 0.5, "nitrogen": 0}, "what": "one cell of amorphous AlSmO₃", "formula": "Al21Sm21O63", "method": "Quenched from the melt with the learned potential PET-MAD, which also gave the vibrations, and relaxed with its cell in r²SCAN (our DFT code). The gap with vibrations is from one snapshot, so its difference from the gap at rest is noisy. A gap is at Γ. It passes over one filled level for every 20 anions, and up to as many empty ones that are spread over fewer than ten atoms. The optical permittivity is from r²SCAN in VASP.", "check_against_measurements": {"summary": "This method failed its check, against internal photoemission from one group on 12 channels and photoemission from seven groups on silicon. Between channels, a change in the insulator's conduction edge over the channel's valence edge was 0.68 eV off (root mean square), where 0.5 was allowed and predicting no change gives 0.70. A change of insulator was 0.69 eV off for electrons, against 0.64, and 0.87 for holes, against 0.92. Without silica, both were about twice as far off as predicting no change. Against internal photoemission, the conduction edges of insulators other than silica lay 0.5 eV too low on silicon, on average, and 0.5 eV too high on germanium. Barriers for holes were 0.7 eV too high on average, and Al₂O₃'s and HfO₂'s on silicon 0.9 to 2.3 eV too high. Nine of the alloy channels weren't compared, SiGe among them. The channel's gap, which the barrier for electrons subtracts, is unchecked, as are the density, the permittivity and the bonds.", "properties": {}}, "known_limit": "Where our DFT code holds a lanthanide's 4f shell in the core, it uses pslibrary's PAW files with an added f projector. That projector was set by agreement with VASP, so a repeat in VASP isn't wholly independent.", "caveats": ["The learned potential treated Sm as Y. DFT has Sm with its 4f shell in the core, so the edges leave out any 4f levels.", "By our own rule, a cell is partly crystallised if its cations' strongest Bragg peak is over half a perfect crystal's. Glassy ones have 0.15 to 0.4 of it, and some lie between.", "The hybrid's gaps of these glasses can miss those of real films by about 2 eV either way. Silica's is 9.9 eV against a measured 8.9 (Afanas'ev and Stesmans, 2000)."], "quench_ps": 14.1, "partly_crystallised": false, "density_g_cm3": 5.117, "optical_permittivity_zz": 3.26, "gap_ev": {"r2scan": 4.1, "hse06": 5.116, "dielectric_dependent_pbe0": 6.372, "dielectric_dependent_pbe0_with_vibrations": 6.161}, "cations": {"Al": {"anions_around": 4.095, "median_bond_angstrom": 1.766}, "Sm": {"anions_around": 6.286, "median_bond_angstrom": 2.372}}, "largest_force_left_ev_angstrom": 0.052, "structure_from_learned_potential": {"lattice_angstrom": [[11.411, 0.0, 0.0], [0.0, 11.411, 0.0], [0.0, 0.0, 11.411]], "sites_fractional": [["O", 0.9217, 0.6712, 0.3694], ["Sm", 0.9252, 0.1171, 0.6799], ["O", 0.9127, 0.8717, 0.9222], ["O", 0.789, 0.1657, 0.5546], ["O", 0.3562, 0.3489, 0.7692], ["O", 0.1053, 0.6228, 0.203], ["Al", 0.3285, 0.6493, 0.9969], ["Al", 0.9175, 0.387, 0.7105], ["Sm", 0.4339, 0.9469, 0.104], ["Al", 0.5479, 0.2293, 0.9858], ["Al", 0.4381, 0.2252, 0.731], ["Al", 0.5922, 0.6503, 0.4865], ["Al", 0.2049, 0.5722, 0.4759], ["O", 0.4438, 0.3458, 0.9978], ["O", 0.3435, 0.5933, 0.1396], ["O", 0.2051, 0.732, 0.9718], ["Al", 0.8913, 0.8415, 0.7721], ["O", 0.6002, 0.0691, 0.4407], ["O", 0.5787, 0.7438, 0.7614], ["Sm", 0.083, 0.2354, 0.076], ["O", 0.3997, 0.0379, 0.2841], ["O", 0.0714, 0.4882, 0.4241], ["Sm", 0.3395, 0.3965, 0.1441], ["Al", 0.0072, 0.5631, 0.3081], ["O", 0.2744, 0.6623, 0.3693], ["O", 0.0006, 0.3004, 0.6091], ["O", 0.6166, 0.6298, 0.9891], ["O", 0.5607, 0.5738, 0.3571], ["O", 0.6527, 0.3109, 0.4307], ["Sm", 0.1628, 0.8589, 0.6353], ["Sm", 0.9408, 0.0514, 0.277], ["Al", 0.8281, 0.3826, 0.1526], ["O", 0.0146, 0.489, 0.78], ["Sm", 0.711, 0.9093, 0.529], ["O", 0.5366, 0.1235, 0.0938], ["O", 0.3311, 0.5339, 0.8996], ["O", 0.2944, 0.9177, 0.5064], ["O", 0.8557, 0.6876, 0.7658], ["Al", 0.2879, 0.8393, 0.8806], ["O", 0.8669, 0.2663, 0.7943], ["Sm", 0.4825, 0.4109, 0.4572], ["O", 0.9035, 0.3017, 0.0413], ["Sm", 0.9368, 0.6564, 0.569], ["Sm", 0.1804, 0.4162, 0.847], ["O", 0.7697, 0.0515, 0.2035], ["Sm", 0.0766, 0.868, 0.0366], ["O", 0.26, 0.8331, 0.1937], ["Al", 0.8688, 0.7985, 0.2965], ["O", 0.9821, 0.623, 0.9908], ["O", 0.2382, 0.2423, 0.1946], ["Al", 0.8088, 0.2386, 0.9351], ["O", 0.3405, 0.817, 0.7334], ["O", 0.7972, 0.4921, 0.8684], ["Sm", 0.6865, 0.5745, 0.715], ["O", 0.6185, 0.888, 0.9653], ["O", 0.4193, 0.767, 0.958], ["O", 0.7289, 0.7088, 0.5376], ["O", 0.7529, 0.7722, 0.2014], ["O", 0.5794, 0.4673, 0.8368], ["O", 0.8356, 0.4731, 0.6088], ["Al", 0.2437, 0.6845, 0.2203], ["O", 0.959, 0.867, 0.1915], ["O", 0.2885, 0.4449, 0.4964], ["O", 0.0048, 0.2119, 0.3767], ["O", 0.5176, 0.2389, 0.6008], ["O", 0.772, 0.0897, 0.932], ["Al", 0.6773, 0.4782, 0.9669], ["Sm", 0.3789, 0.8352, 0.3586], ["Al", 0.6418, 0.1924, 0.5248], ["Sm", 0.2072, 0.0792, 0.8197], ["O", 0.8533, 0.9134, 0.4013], ["O", 0.53, 0.1734, 0.8431], ["Al", 0.9178, 0.5838, 0.863], ["Sm", 0.615, 0.6523, 0.1876], ["O", 0.7963, 0.2848, 0.2634], ["Al", 0.0489, 0.5343, 0.0885], ["O", 0.0961, 0.0555, 0.6633], ["Al", 0.343, 0.181, 0.2909], ["O", 0.5059, 0.7782, 0.513], ["O", 0.1463, 0.8953, 0.8316], ["O", 0.2997, 0.1967, 0.4374], ["Al", 0.478, 0.8182, 0.6648], ["Sm", 0.7866, 0.9251, 0.0642], ["O", 0.7192, 0.4845, 0.1198], ["Al", 0.5654, 0.7509, 0.9146], ["O", 0.5053, 0.809, 0.2157], ["O", 0.1346, 0.6654, 0.5749], ["O", 0.5548, 0.5369, 0.5842], ["O", 0.7921, 0.9527, 0.7105], ["O", 0.1401, 0.2394, 0.8954], ["O", 0.315, 0.977, 0.9544], ["Sm", 0.145, 0.2971, 0.4782], ["O", 0.9724, 0.8301, 0.6407], ["O", 0.6788, 0.3108, 0.9823], ["O", 0.5443, 0.9603, 0.6535], ["Sm", 0.4064, 0.0634, 0.5264], ["Sm", 0.8535, 0.3202, 0.4464], ["Al", 0.439, 0.4331, 0.8665], ["O", 0.1547, 0.4323, 0.0432], ["O", 0.0415, 0.0573, 0.1013], ["O", 0.4491, 0.3014, 0.2769], ["Sm", 0.6329, 0.1711, 0.2612], ["O", 0.3399, 0.1164, 0.6959], ["O", 0.9537, 0.4675, 0.1988], ["Sm", 0.6382, 0.0116, 0.82]]}, "structure_after_r2scan": {"lattice_angstrom": [[12.106, 0.056, 0.122], [0.056, 11.081, 0.172], [0.122, 0.172, 11.451]], "sites_fractional": [["O", 0.913, 0.6445, 0.3535], ["Sm", 0.9344, 0.1005, 0.6441], ["O", 0.9087, 0.8897, 0.9138], ["O", 0.7817, 0.1708, 0.5482], ["O", 0.3822, 0.3568, 0.7567], ["O", 0.1001, 0.6326, 0.1966], ["Al", 0.3278, 0.6518, 0.0021], ["Al", 0.9209, 0.3851, 0.718], ["Sm", 0.4186, 0.9519, 0.1257], ["Al", 0.5559, 0.2172, 0.9744], ["Al", 0.4542, 0.226, 0.7172], ["Al", 0.5846, 0.6416, 0.501], ["Al", 0.1639, 0.551, 0.4922], ["O", 0.4544, 0.3309, 0.9849], ["O", 0.3336, 0.5968, 0.1467], ["O", 0.2105, 0.7363, 0.9733], ["Al", 0.8854, 0.8538, 0.7701], ["O", 0.6078, 0.077, 0.4239], ["O", 0.5717, 0.7455, 0.7757], ["Sm", 0.0829, 0.2554, 0.0599], ["O", 0.3924, 0.0591, 0.293], ["O", 0.0628, 0.4649, 0.4107], ["Sm", 0.3352, 0.3994, 0.1116], ["Al", 0.0102, 0.5489, 0.2937], ["O", 0.2555, 0.6131, 0.3791], ["O", 0.9932, 0.3011, 0.6152], ["O", 0.5889, 0.6072, 0.0096], ["O", 0.5253, 0.5928, 0.3722], ["O", 0.6509, 0.3236, 0.4056], ["Sm", 0.1699, 0.867, 0.6345], ["Sm", 0.9396, 0.0592, 0.2747], ["Al", 0.8466, 0.3795, 0.1472], ["O", 0.0047, 0.4856, 0.7951], ["Sm", 0.6978, 0.9133, 0.5179], ["O", 0.5443, 0.1126, 0.0896], ["O", 0.3488, 0.532, 0.9083], ["O", 0.3044, 0.9064, 0.5015], ["O", 0.8633, 0.6973, 0.7569], ["Al", 0.2906, 0.8499, 0.8869], ["O", 0.8615, 0.2572, 0.7903], ["Sm", 0.4775, 0.3989, 0.4502], ["O", 0.8972, 0.291, 0.0308], ["Sm", 0.9198, 0.6986, 0.5522], ["Sm", 0.1968, 0.4437, 0.801], ["O", 0.7693, 0.0498, 0.2146], ["Sm", 0.0612, 0.8678, 0.023], ["O", 0.2687, 0.8223, 0.2225], ["Al", 0.866, 0.7844, 0.2929], ["O", 0.9849, 0.6508, 0.9804], ["O", 0.2343, 0.2506, 0.1947], ["Al", 0.8038, 0.2311, 0.9302], ["O", 0.3418, 0.8211, 0.7412], ["O", 0.7926, 0.514, 0.8909], ["Sm", 0.6949, 0.5699, 0.7161], ["O", 0.6245, 0.8635, 0.9756], ["O", 0.4157, 0.7715, 0.9654], ["O", 0.715, 0.7024, 0.5328], ["O", 0.7462, 0.7678, 0.2168], ["O", 0.5906, 0.4623, 0.8426], ["O", 0.8425, 0.4778, 0.6172], ["Al", 0.2331, 0.6725, 0.2333], ["O", 0.9438, 0.8644, 0.1863], ["O", 0.2085, 0.4404, 0.5942], ["O", 0.9948, 0.1653, 0.435], ["O", 0.531, 0.2399, 0.5869], ["O", 0.7539, 0.084, 0.9355], ["Al", 0.6753, 0.4713, 0.9783], ["Sm", 0.3843, 0.777, 0.3773], ["Al", 0.6485, 0.2018, 0.5063], ["Sm", 0.2278, 0.0986, 0.8131], ["O", 0.8642, 0.8759, 0.4188], ["O", 0.5362, 0.1677, 0.8314], ["Al", 0.9154, 0.5914, 0.8647], ["Sm", 0.6134, 0.6444, 0.2013], ["O", 0.8405, 0.2766, 0.2663], ["Al", 0.0595, 0.5553, 0.0696], ["O", 0.1256, 0.0842, 0.6408], ["Al", 0.3441, 0.2068, 0.2885], ["O", 0.5023, 0.7673, 0.5361], ["O", 0.1562, 0.9106, 0.8329], ["O", 0.3271, 0.2401, 0.4384], ["Al", 0.4756, 0.8191, 0.6784], ["Sm", 0.7778, 0.9226, 0.0692], ["O", 0.7269, 0.4683, 0.1303], ["Al", 0.554, 0.7378, 0.9293], ["O", 0.5065, 0.8102, 0.2314], ["O", 0.1053, 0.6786, 0.5592], ["O", 0.5635, 0.5147, 0.5891], ["O", 0.7794, 0.9429, 0.6986], ["O", 0.154, 0.2646, 0.8793], ["O", 0.322, 0.9886, 0.9536], ["Sm", 0.1509, 0.2512, 0.5189], ["O", 0.9789, 0.8785, 0.6516], ["O", 0.6792, 0.3019, 0.9873], ["O", 0.5408, 0.9611, 0.6478], ["Sm", 0.4195, 0.06, 0.5026], ["Sm", 0.872, 0.3317, 0.4553], ["Al", 0.4535, 0.4324, 0.8618], ["O", 0.1593, 0.4557, 0.0223], ["O", 0.0453, 0.0646, 0.1018], ["O", 0.448, 0.3201, 0.2567], ["Sm", 0.6446, 0.1927, 0.2404], ["O", 0.3517, 0.1287, 0.6758], ["O", 0.9698, 0.4646, 0.1708], ["Sm", 0.6353, 0.9926, 0.8192]]}, "run_times": ["r²SCAN and HSE06 on the channel's crystal in our DFT code (8 atoms): 26 s on 16 vCPUs (Intel Xeon).", "melt, quench and vibrations of the glass with PET-MAD, 6 runs (105 atoms): 2,243 to 2,611 s each on 4 vCPUs (AMD EPYC).", "r²SCAN relaxation of the glass in our DFT code, 6 runs (105 atoms): 200 to 678 s each on 16 vCPUs (AMD EPYC, Intel Xeon).", "levels of the glass in our DFT code, once with HSE06 and twice with dielectric-dependent PBE0, 6 runs (105 atoms): 163 to 250 s each on 16 vCPUs (AMD EPYC).", "melt and quench of the insulator on the channel with PET-MAD, 10 runs (224 atoms): 530 to 1,203 s each on 16 vCPUs (AMD EPYC, Intel Xeon).", "r²SCAN relaxation of the stack in our DFT code, 10 runs (224 atoms): 123 to 314 s each on 16 vCPUs (AMD EPYC, Intel Xeon)."]}